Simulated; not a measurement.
{"formula": "FeWO4Cl", "space_group": "P4/nmm", "property": "phonon spectrum", "method": {"name": "harmonic phonons by finite displacements in r²SCAN+U+rVV10", "program": "Our DFT code for the forces and phonopy 4.13 for the interpolation, with our own scripts for the force constants and sums", "known_error": "In our tests of r²SCAN, 11 of 136 crystals with a measured structure had an imaginary mode, and in 7 crystals whose lowest mode was at 20i to 73i cm⁻¹, VASP's lay within 9 cm⁻¹ of it."}, "notes": ["The force constants are from frozen waves at 6 distinct wavevectors, on a superlattice that is at least 10 Å across.", "Its magnetic state has less symmetry than its space group, as has any distortion that comes with it, which can split modes, and where it makes two kinds of one named point, the softer is listed.", "The LO–TO splitting is from Born charges and ε∞ found by perturbation theory in our DFT code with PBEsol+U, on the crystal as relaxed in PBEsol+U, with a U of 3.5 eV on Fe and 6.2 eV on W, so the longitudinal modes and the highest frequency are less sure than the rest.", "The zone's boundary is listed only where a wave doubles the cell.", "The dispersion's lines are in the reciprocal axes of the conventional cell, and run from Γ up to the wave that doubles the primitive cell. A point with * is interpolated, which is least sure for the lowest branches, and can make a real mode imaginary. At ζ = 0 the longitudinal modes have their shift for that direction. The moments make some equivalent directions unlike. Each line is only one of those, and its indices don't say which.", "A negative frequency is an imaginary one.", "The values leave out spin–orbit coupling.", "The remaining notes are on the crystal's structure and ground state.", "In our tests on oxides, the gap in r²SCAN with a U missed measured ones by 0.5 eV on average, and was about as often too wide as too narrow.", "r²SCAN+U+rVV10 can choose the wrong magnetic order, or give one to a crystal that really has none."], "caution": "Some of these results are doubtful; see the notes after them.", "values": {"has_imaginary_modes": true, "most_imaginary_frequency_cm-1": -25, "most_imaginary_at": "Γ", "highest_frequency_cm-1": 1030, "optical_frequencies_at_gamma_cm-1": [-25, 66, 83, 83, 97, 97, 97, 97, 125, 125, 137, 159, 174, 174, 251, 266, 276, 278, 279, 281, 285, 289, 319, 331, 332, 340, 340, 346, 367, 389, 399, 780, 825, 825, 827, 827, 960, 999, 1026], "frequencies_at_zone_boundary_cm-1": {"A": [10, 10, 61, 61, 92, 92, 100, 101, 101, 101, 158, 159, 183, 184, 188, 188, 224, 225, 238, 238, 260, 261, 272, 272, 316, 318, 331, 333, 372, 374, 384, 384, 396, 397, 789, 789, 827, 828, 938, 938, 1013, 1013], "Z": [21, 36, 36, 57, 58, 65, 65, 68, 76, 97, 97, 133, 133, 164, 172, 182, 182, 255, 265, 283, 285, 285, 289, 321, 331, 332, 333, 334, 340, 340, 340, 364, 392, 413, 785, 822, 823, 829, 829, 957, 997, 1029], "R": [45, 45, 46, 46, 75, 75, 93, 93, 107, 107, 108, 108, 163, 163, 202, 202, 223, 223, 239, 239, 274, 274, 294, 294, 325, 325, 335, 335, 349, 349, 373, 373, 402, 402, 800, 800, 826, 826, 917, 917, 1016, 1016], "X": [49, 49, 61, 61, 89, 89, 91, 91, 98, 98, 99, 99, 157, 157, 195, 195, 214, 214, 230, 230, 272, 272, 276, 276, 313, 313, 329, 329, 347, 347, 374, 374, 405, 405, 798, 798, 826, 826, 971, 971, 1016, 1016], "M": [64, 64, 64, 64, 86, 86, 92, 92, 96, 96, 149, 151, 173, 173, 188, 188, 217, 218, 234, 234, 243, 243, 253, 254, 308, 309, 334, 337, 351, 354, 383, 383, 409, 409, 791, 791, 819, 819, 987, 988, 1017, 1017]}, "dispersion_cm-1": {"(ζ, 0, 0)": {"ζ = 0": [-25, 0, 0, 0, 66, 83, 83, 97, 97, 97, 100, 125, 125, 137, 159, 174, 191, 251, 266, 276, 278, 280, 285, 287, 289, 319, 331, 340, 340, 346, 367, 382, 389, 399, 780, 825, 825, 827, 960, 972, 999, 1026], "ζ = 1/4*": [22, 33, 44, 53, 75, 78, 89, 97, 97, 97, 115, 116, 141, 143, 161, 179, 198, 226, 266, 268, 269, 276, 278, 285, 310, 312, 316, 332, 340, 361, 372, 374, 398, 402, 785, 816, 825, 827, 965, 972, 1004, 1024], "ζ = 1/2": [49, 49, 61, 61, 89, 89, 91, 91, 98, 98, 99, 99, 157, 157, 195, 195, 214, 214, 230, 230, 272, 272, 276, 276, 313, 313, 329, 329, 347, 347, 374, 374, 405, 405, 798, 798, 826, 826, 971, 971, 1016, 1016]}, "(ζ, ζ, 0)": {"ζ = 0": [-25, 0, 0, 0, 66, 83, 83, 97, 97, 97, 100, 125, 125, 137, 159, 174, 191, 251, 266, 276, 278, 279, 285, 287, 289, 319, 331, 340, 340, 346, 367, 382, 389, 399, 780, 825, 825, 827, 960, 972, 999, 1026], "ζ = 1/4*": [28, 50, 53, 79, 83, 84, 87, 96, 103, 104, 113, 135, 140, 150, 163, 186, 201, 219, 251, 255, 267, 273, 277, 284, 293, 307, 316, 340, 354, 361, 368, 389, 394, 404, 785, 810, 822, 823, 972, 978, 1007, 1022], "ζ = 1/2": [64, 64, 64, 64, 86, 86, 92, 92, 96, 96, 149, 151, 173, 173, 188, 188, 217, 218, 234, 234, 243, 243, 253, 254, 308, 309, 334, 337, 351, 354, 383, 383, 409, 409, 791, 791, 819, 819, 987, 988, 1017, 1017]}, "(0, 0, ζ)": {"ζ = 0": [-25, 0, 0, 0, 66, 83, 83, 97, 97, 97, 97, 125, 125, 137, 174, 174, 179, 251, 266, 276, 279, 281, 285, 289, 319, 331, 331, 340, 340, 345, 346, 367, 389, 404, 780, 825, 825, 827, 827, 994, 999, 1026], "ζ = 1/4*": [-10, 23, 23, 48, 67, 73, 73, 81, 81, 96, 96, 129, 129, 153, 176, 178, 178, 253, 265, 281, 282, 286, 289, 299, 322, 332, 333, 340, 340, 342, 343, 366, 391, 408, 783, 823, 824, 828, 828, 973, 998, 1030], "ζ = 1/2": [21, 36, 36, 57, 58, 65, 65, 68, 76, 97, 97, 133, 133, 164, 172, 182, 182, 255, 265, 283, 285, 285, 289, 321, 331, 332, 333, 334, 340, 340, 340, 364, 392, 413, 785, 822, 823, 829, 829, 957, 997, 1029]}}, "density_of_states": {"bin_width_cm-1": 100, "percent_of_modes": [21, 17, 19, 21, 3, 0, 0, 3, 7, 4, 5], "percent_imaginary": "<0.1"}, "mean_frequency_cm-1": null, "zero_point_energy_meV_per_atom": null, "vibrational_entropy_J_per_K_mol_atoms": null, "isochoric_heat_capacity_J_per_K_mol_atoms": null}, "structure": {"origin_choice": 2, "cell": {"a": 6.731, "c": 5.054}, "sites": [["Fe", "2c", 0.25, 0.25, 0.2647], ["W", "2a", 0.75, 0.25, 0], ["O", "8i", 0.25, 0.5374, 0.2076], ["Cl", "2c", 0.25, 0.25, 0.7144]], "relaxed_in": "r²SCAN+U+rVV10 (U = 2.5 eV on Fe and 3 eV on W)", "starting_structure": "a calculated one from the Materials Project"}, "ground_state": {"method": "r²SCAN+U+rVV10", "program": "our DFT code", "energy_above_hull_meV_per_atom": 53, "magnetic_order": "antiferromagnetic"}, "notes_on_the_results": {"notes": ["There are imaginary modes at 1 of the 6 wavevectors that were calculated. The lowest calculated mode is 25i cm⁻¹ at Γ. It has 100% of its kinetic energy on O, and moves the atoms mostly perpendicular to c. O moves furthest. So the crystal would distort at 0 K, unless zero-point motion prevents it. Heat can make such a structure stable, which harmonic phonons can't show.", "The optical frequencies at Γ are without the shift of the longitudinal modes, which takes none above the highest.", "The sums over the modes don't count as values, since they need every mode to be real. With every imaginary mode taken as a real one of the same size, the sums over the zone give a mean frequency of 343 cm⁻¹, a zero-point energy of 63.8 meV per atom, and at 298 K an entropy of 25.3 and a heat capacity of 19.4 J/(K·mol of atoms). The lowest gap in the spectrum runs from 413 to 780 cm⁻¹.", "The forces are those of its calculated antiferromagnetic order at 0 K.", "The remaining notes are on the crystal's structure and ground state.", "The crystal's strongest bonds, judged by their lengths, formed layers before its relaxation, and now form a three-dimensional network."]}, "run_times": {"this_property": ["Our DFT code, r²SCAN+U+rVV10 single point, 53 runs (spin-polarised): from 15 s (28 atoms, 32 k-points) to 59 s (56 atoms, 16 k-points) on 16 vCPUs (AMD EPYC), summing to 36 min.", "Our DFT code, PBEsol+U single point (28 atoms, 3×3×3 k-mesh, spin-polarised): 17 s on 4 vCPUs (AMD EPYC).", "Our DFT code, PBEsol+U relaxation, 3 runs (28 atoms, spin-polarised): from 9 s (3×3×3 k-mesh, 4 steps) to 20 s (3×3×3 k-mesh, 7 steps) on 16 vCPUs (AMD EPYC), summing to 48 s.", "Our DFT code, PBEsol+U single point with band energies, 2 runs (28 atoms, 96 k-points, spin-polarised): 12 s (bands at 12 k-points) and 30 s (bands at 45 k-points) on 16 vCPUs (AMD EPYC).", "Our DFT code, PBEsol+U DFPT permittivity and Born charges with their ground state (28 atoms, 32 k-points, further k-points of its own for the field's response, spin-polarised): 1.8 min on 16 vCPUs (AMD EPYC).", "phonopy, phonon spectrum and thermal properties from given force constants (14 atoms): 3 s on 4 vCPUs (AMD EPYC).", "phonopy, phonon density of states from given force constants (14 atoms): 3 s on 4 vCPUs (Intel Xeon).", "phonopy, phonon dispersion from given force constants (14 atoms): 2 s on 4 vCPUs (Intel Xeon).", "Together these used 11 vCPU-hours."]}}